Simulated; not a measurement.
{"formula": "Sr2Ga2F10·H2O", "space_group": "Cmce", "property": "orbital make-up of the electronic states", "method": {"name": "r²SCAN, with Löwdin's projections of the states", "program": "our DFT code", "known_error": "In our tests on 61 crystals, our DFT code and VASP agreed within 0.05 eV on a centre and 1 point on a share nine times in ten, but another choice of orbitals often changes a share by 10 to 60% of itself, and typically moves a centre by 0.1 eV, or by 0.3 for an early metal's d and 0.7 for a metal's p."}, "notes": ["Our DFT code projects the states on free atoms' orbitals, made orthogonal by Löwdin's method, and our own script averages over energy, so counts and shares are approximate.", "A shell's centre is the mean energy of the middle 80% of its filled states, over all its element's atoms, and its marks are the means around their 10% and 90% points. Its count includes its share of the bonds, so a formally empty shell has one too.", "What a shell has below the lowest energy that is counted, as in the 2s bands of N, O and F, is left out, so its count can be short.", "Energies are from the valence-band top, and states are counted down to −12 eV, or −17 for Ga 4s. A shell may have gaps between its marks, so its centre is a mean and needn't be a level. Weight in a distant band can pull a mark far out, and the centre too.", "The shares of the highest filled and the lowest empty state are means over any states that are degenerate with them. Those within 0.3 eV can differ, since a flatter band nearby can outweigh that state.", "The empty d shell of Sr is projected on for the shares, and not for the counts.", "The d shell of Sr is wide enough to take in part of the neighbours' states, so its weight in the filled states can be too high.", "The remaining notes are on the crystal's structure and ground state.", "The gap of a halide in r²SCAN is typically 25 to 35% too narrow, by our tests."], "caution": "Some of these results are doubtful; see the notes after them.", "structure": {"cell": {"a": 7.782, "b": 19.568, "c": 10.713}, "sites": [["Sr", "8e", 0.25, 0.22, 0.25], ["Sr", "8f", 0, 0.1186, 0.5468], ["Ga", "8e", 0.25, 0.0341, 0.25], ["Ga", "8f", 0, 0.182, 0.9356], ["O", "8f", 0, 0.0843, 0.9545], ["H", "16g", 0.1031, 0.0608, 0.9229], ["F", "8f", 0, 0.0295, 0.2134], ["F", "8f", 0, 0.1797, 0.7546], ["F", "8f", 0, 0.1995, 0.1084], ["F", "8f", 0, 0.2198, 0.4003], ["F", "16g", 0.2024, 0.1038, 0.3643], ["F", "16g", 0.2131, 0.0332, 0.6277], ["F", "16g", 0.2385, 0.1876, 0.9229]], "relaxed_in": "r²SCAN", "starting_structure": "a measured one from the Crystallography Open Database"}, "values": {"filled_shells": {"Ga 4s": {"electrons_per_atom": 0.4, "centre_eV": -5.12, "lower_mark_eV": -5.3, "upper_mark_eV": -4.1}, "Ga 4p": {"electrons_per_atom": 0.6, "centre_eV": -3.04, "lower_mark_eV": -4.0, "upper_mark_eV": -1.9}, "O 2p": {"electrons_per_atom": 5.0, "centre_eV": -2.93, "lower_mark_eV": -6.3, "upper_mark_eV": -0.1}, "H 1s": {"electrons_per_atom": 0.4, "centre_eV": -5.89, "lower_mark_eV": -6.3, "upper_mark_eV": -3.2}, "F 2p": {"electrons_per_atom": 5.7, "centre_eV": -1.57, "lower_mark_eV": -3.5, "upper_mark_eV": -0.6}}, "shares_within_0.3_eV_of_the_valence_band_top_percent": {"O 2p": 62, "F 2p": 36, "the rest": 1}, "shares_within_0.3_eV_of_the_conduction_band_bottom_percent": {"Ga 4s": 33, "F 2p": 9, "H 1s": 4, "Ga 4p": 2, "Sr 4d": 1, "the rest": 51}, "shares_of_the_highest_filled_state_percent": {"O 2p": 60, "F 2p": 38, "the rest": 1}, "shares_of_the_lowest_empty_state_percent": {"Ga 4s": 31, "F 2p": 7, "H 1s": 4, "Ga 4p": 1, "Sr 4d": 1, "the rest": 56}}, "ground_state": {"method": "r²SCAN", "program": "our DFT code", "energy_above_hull_meV_per_atom": 0, "magnetic_order": "none"}, "notes_on_the_results": {"notes": ["The rest of the states lies in shells that aren't named, such as most elements' outer s, or in no orbital, as between the atoms. At the conduction-band bottom it is so large that the named shells are a poor description. Most metals' empty p shells aren't projected on, so their neighbours' counts and shares take in part of that weight."]}, "run_times": {"this_property": ["Our DFT code, r²SCAN single point with density of states, 2 runs (68 atoms, 48 k-points, 384-point k-mesh for the density of states): 3.4 to 4.5 min each on 16 vCPUs (AMD EPYC).", "Of these, the runs added for the analysis of the shells (methods run: r²SCAN) used 72 vCPU-minutes.", "Of these, the runs added for the analysis of the band edges (methods run: r²SCAN) used 55 vCPU-minutes.", "A calculation may also rest on runs that weren't added for it."]}}